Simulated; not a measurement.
{"formula": "Lu2CuGe4O12", "space_group": "P-1", "property": "orbital make-up of the electronic states", "method": {"name": "r²SCAN+U (U = 3 eV on Cu), with Löwdin's projections of the states", "program": "our DFT code", "known_error": "In our tests on eleven compounds of Cr to Ni, VASP's U, which acts on other orbitals than our DFT code's, gave the d states 1 to 9 points more of the valence edge, in one made the lowest empty state another band's, and moved the d states' centre up by up to 0.4 eV and the anion's p down by up to 0.6 in the five where those were compared, while another choice of orbitals often changes a share by 10 to 60% of itself."}, "notes": ["Our DFT code projects the states on free atoms' orbitals, made orthogonal by Löwdin's method, and our own script averages over energy, so counts and shares are approximate.", "A shell's centre is the mean energy of the middle 80% of its filled states, over all its element's atoms, and its marks are the means around their 10% and 90% points. Its count includes its share of the bonds, so a formally empty shell has one too.", "What a shell has below the lowest energy that is counted, as in the 2s bands of N, O and F, is left out, so its count can be short.", "Energies are from the valence-band top, and states are counted down to −12 eV, or −17 for Ge 4s. A shell may have gaps between its marks, so its centre is a mean and needn't be a level. Weight in a distant band can pull a mark far out, and the centre too.", "The U lowers the filled states of the shell that it acts on and raises the empty ones, so these figures depend on its size.", "The shares of the highest filled and the lowest empty state are means over any states that are degenerate with them. Those within 0.3 eV can differ, since a flatter band nearby can outweigh that state.", "The rest of the states lies in shells that aren't named, such as most elements' outer s, or in no orbital, as between the atoms. Most metals' empty p shells aren't projected on, so their neighbours' counts and shares take in part of that weight.", "The d shell of Lu is wide enough to take in part of the neighbours' states, so its weight in the filled states can be too high.", "r²SCAN puts Lu's filled 4f levels too high, so their centre is too shallow, and their share of the highest filled states can be too high.", "These states are calculated without spin–orbit coupling, which would split Lu 4f.", "The remaining notes are on the crystal's structure and ground state.", "In our tests on ten oxides and oxychlorides of divalent Cu, the gap in r²SCAN with a U missed measured ones by 0.4 eV on average, and was from 1.0 too narrow to 0.4 too wide.", "r²SCAN+U can choose the wrong magnetic order, or give one to a crystal that really has none."], "caution": "The crystal's structure or ground state is in some doubt; see the notes after the results.", "values": {"filled_shells": {"Lu 5d": {"electrons_per_atom": 1.1, "centre_eV": -2.88, "lower_mark_eV": -5.4, "upper_mark_eV": -1.1}, "Lu 4f": {"electrons_per_atom": 14.0, "centre_eV": -1.62, "lower_mark_eV": -2.1, "upper_mark_eV": -1.1}, "Cu 3d": {"electrons_per_atom": 9.2, "centre_eV": -3.03, "lower_mark_eV": -5.1, "upper_mark_eV": -1.0}, "Ge 4s": {"electrons_per_atom": 0.5, "centre_eV": -7.42, "lower_mark_eV": -8.6, "upper_mark_eV": -4.4}, "Ge 4p": {"electrons_per_atom": 1.0, "centre_eV": -4.3, "lower_mark_eV": -6.2, "upper_mark_eV": -2.2}, "O 2p": {"electrons_per_atom": 5.0, "centre_eV": -2.56, "lower_mark_eV": -5.8, "upper_mark_eV": -0.7}}, "shares_within_0.3_eV_of_the_valence_band_top_percent": {"O 2p": 77, "Cu 3d": 14, "Lu 4f": 4, "Lu 5d": 1, "Ge 4p": 1, "the rest": 3}, "shares_within_0.3_eV_of_the_conduction_band_bottom_percent": {"Cu 3d": 68, "O 2p": 22, "Ge 4p": 2, "Ge 4s": 1, "Lu 5d": 1, "the rest": 6}, "shares_of_the_highest_filled_state_percent": {"O 2p": 78, "Cu 3d": 15, "Lu 4f": 3, "Lu 5d": 1, "the rest": 3}, "shares_of_the_lowest_empty_state_percent": {"Cu 3d": 69, "O 2p": 20, "Ge 4p": 2, "Ge 4s": 1, "Lu 5d": 1, "the rest": 7}, "other_spins_edge_below_the_valence_band_top_eV": 0.13, "other_spins_edge_above_the_conduction_band_bottom_eV": 1.07, "top_and_bottom_have_opposite_spins": true}, "structure": {"cell": {"a": 4.928, "b": 7.091, "c": 7.817, "alpha": 66.69, "beta": 87.38, "gamma": 77.64}, "sites": [["Lu", "2i", 0.0455, 0.769, 0.4528], ["Cu", "1a", 0, 0, 0], ["Ge", "2i", 0.4189, 0.3806, 0.792], ["Ge", "2i", 0.4608, 0.1632, 0.2254], ["O", "2i", 0.2154, 0.4248, 0.6003], ["O", "2i", 0.224, 0.0653, 0.3913], ["O", "2i", 0.2487, 0.013, 0.795], ["O", "2i", 0.2535, 0.7743, 0.1964], ["O", "2i", 0.2673, 0.2994, 0.0101], ["O", "2i", 0.4075, 0.6573, 0.7127]], "relaxed_in": "r²SCAN+U (U = 3 eV on Cu)", "starting_structure": "a calculated one from the Materials Project"}, "ground_state": {"method": "r²SCAN+U", "program": "our DFT code", "energy_above_hull_meV_per_atom": 25, "magnetic_order": "ferromagnetic", "kind_of_order_is_decided_in_this_method": false}, "notes_on_the_results": {"notes": ["The remaining notes are on the crystal's structure and ground state.", "The magnetic order is undecided, since the lowest states are too close to rank with confidence.", "The gap depends on the order: in r²SCAN+U and on the same k-points, another state, with opposed spins and no net moment, has a gap that is 0.11 eV wider.", "The electrons with a U may settle in several states, and this is the lowest that a search found in this cell."]}, "run_times": {"this_property": ["Our DFT code, r²SCAN+U single point with density of states (19 atoms, 80 k-points, 864-point k-mesh for the density of states, spin-polarised): 8.4 min on 16 vCPUs (Intel Xeon)."]}}